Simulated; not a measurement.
{"formula": "TiNi4Si2", "space_group": "P4_2/mnm", "property": "Bader charges", "method": {"name": "r²SCAN, with Bader's analysis of the density", "program": "our DFT code", "known_error": "In our tests on over 100 crystals, our DFT code's and VASP's mean charges of an element differed by 0.01 e in the median, and by about 0.3 e at most, in perchlorates, where our DFT code's match a calculation with all the electrons."}, "notes": ["A Bader charge is not an oxidation state: in a salt it's usually smaller, and in an alloy it also counts how the atoms share the space.", "Our own script averages the atoms' charges, and gives any maximum of the density on a bond between two like atoms of a non-metal or metalloid to those atoms.", "Electrons between the atoms, as in an electride, count as an atom's unless the density has a maximum there."], "caution": "The crystal's structure or ground state is in some doubt; see the notes after the results.", "values": {"mean_charges_e": {"Ti": 1.49, "Ni": -0.43, "Si": 0.11}, "mean_basin_volumes_Å3": {"Ti": 10.5, "Ni": 11.9, "Si": 12.7}}, "structure": {"cell": {"a": 6.771, "c": 3.637}, "sites": [["Ti", "2a", 0, 0, 0], ["Ni", "8i", 0.1579, 0.5899, 0], ["Si", "4f", 0.2809, 0.2809, 0]], "relaxed_in": "r²SCAN", "starting_structure": "a calculated one from the Alexandria database"}, "ground_state": {"method": "r²SCAN", "program": "our DFT code", "energy_above_hull_meV_per_atom": 109, "magnetic_order": "antiferromagnetic"}, "notes_on_the_results": {"notes": ["The remaining notes are on the crystal's structure and ground state.", "DFT often gives a metal weak moments that the real one lacks, so this one's may not be real."]}, "run_times": {"this_property": ["Our DFT code, r²SCAN single point with Bader charges (28 atoms, 256 k-points, spin-polarised): 5.0 min on 16 vCPUs (Intel Xeon)."]}}